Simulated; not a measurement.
{"property": "hyperfine couplings of a paramagnetic defect, as ESR and ENDOR would see them", "host": "SiGe, ordered as zinc blende (the real alloy is random)", "formula": "SiGe", "defect": "an interstitial C", "symbol": "C_i", "charge": 1, "spin_S": "1/2", "method": "Every coupling is calculated by DFT, and not measured, in the plane-wave PAW program VASP 6.6.1 (a patched build), with the tensors as in Szász, Hornos, Marsman and Gali (Phys. Rev. B 88, 075202). Each is under its method's name: the screened hybrid HSE06; DD-PBE0, an unscreened hybrid with a share of 1/ε∞ = 0.081 of exact exchange (with ε∞ from HSE06 in our DFT code); the meta-GGA r²SCAN; or the GGA PBEsol. With less exact exchange a trapped carrier tends to spread further. The cell has 216 sites, on r²SCAN's lattice from our DFT code, with the Γ point alone, a cutoff of 400 eV and the PAW files C, Ge_GW and Si_GW. The starting structure and the spin came from an earlier search over sites, shapes and spins, in r²SCAN and HSE06 in our DFT code. HSE06 relaxed it at that spin, aiming at forces under 0.05 eV/Å. Each method was then made self-consistent at that one structure and spin, from HSE06's orbitals. To show the one k-point's error, which is probably smaller in the hybrids, PBEsol was also run on a 2×2×2 Monkhorst–Pack mesh. The contact term includes VASP's perturbative term for the core's polarisation at C, which VASP finds with a GGA's potential in every method. It leaves out the frozen core's polarisation at Ge and Si. No quadrupole coupling is given for Ge, as the field gradient there depends too much on the PAW file or on spin–orbit coupling. The calculation is scalar-relativistic, with no spin–orbit coupling, and so has no g shift and no orbital term. It has no vibrations either. Nuclear spins, moments and abundances are from EasySpin's table, after Stone (IAEA INDC(NDS)-0658 and 0650).", "lab_check": "For nuclei other than transition-metal guests' own, the method passed its check against 73 measured couplings of 45 centres: HSE06's median error in a coupling's size was 7%, with 65 within 30%. DD-PBE0's was 7%, r²SCAN's 10% and PBEsol's 19%. HSE06's median error in 16 measured quadrupole couplings' sizes was 8%, and 58 of 71 centres had the point group of their source's model. Signs weren't checked, and many of the measured values were read from abstracts or from others' tables. Another 8 measured centres have no finished calculation.", "known_error": "In tests in HSE06 on a few centres, the largest coupling of the atom with the most spin changed by up to 7% in a cell twice as large (5 centres, in SiC, AlN, Si₃N₄ and HfO₂), by up to 3% with a higher cutoff and finer grids (9 centres), and by under 1% when relaxed further (10). In the first two of those tests, weaker couplings changed by up to 11% and 6%. All of those were at the Γ point. For five more centres in smaller cells of InGaZnO₄, In₂O₃ and ZnO, three of them at a mean-value point, the higher cutoff and finer grids changed none by over 4%. In narrower gaps the spin reaches further, and the errors are larger: for Se⁺ in Si, in PBEsol, 512 sites on a mesh changed the nearest Si's coupling by about 20%, and a weaker one by over a factor of two. Each PAW file was tested on a few small radicals or free ions, against all-electron X2C in PySCF in the same functional, with the coupling's operator by our own code. Each isotope below has VASP's error in a for the worst test with s-like spin, and for the worst with pure p or d spin, whose a comes from polarisation alone, where there was such a test. Those errors are percentages of the all-electron HSE06 value, and a positive one lies on the side away from zero. With p or d spin, much of r²SCAN's and PBEsol's difference from HSE06 in a is this error in the core's treatment, so b and the atoms' spins compare the functionals more fairly. The field gradients weren't tested in that way. Quadrupole couplings of B, Zn, Ga, Ge and In may be somewhat off. Searching 47 defects again, with three times the random moves, found a state that was over 0.1 eV lower at 5 of their 154 stable charges (3%), all in oxides.", "definitions": "Couplings are for H = S·A·I, with the state's whole spin S, and include the sign of the isotope's magnetic moment. The isotropic part a is the contact term. The axial part b is half of the dipolar principal value of largest size, so an axial tensor has a + 2b along its axis and a − b across it. At g = 2, 28.0 MHz splits a line by 1 mT. Vzz is the electric field gradient's principal value of largest size, and η is |Vxx − Vyy|/|Vzz|. In the methods other than HSE06, b and Vzz are from the principal values whose axes lie nearest to HSE06's. An atom's spin is the net spin, in electrons, of all the space that is nearer to it than to any other atom, so a vacancy's is shared among its neighbours. The parts by angular momentum are those within its PAW sphere, which misses much of a diffuse orbital and can take in some of a neighbour's. Places are in Å from the defect's middle. They and the axes are in the Cartesian frame of the primitive cell below. A small v is a vacancy.", "notes": ["In PBEsol the largest coupling of the atom with the most spin differs between the one k-point and the mesh by 53% of the larger, so the other methods' values may be rough too."], "structure_in_HSE06": {"in_words": "One C lies between the sites, with 2 Si at 1.84 Å and 1 Ge at 1.88 Å.", "atoms_as_element_x_y_z_spin": ["C 0.00 0.00 0.00 0.59", "Si 0.52 -1.24 -1.25 0.01", "Si 0.52 1.25 1.24 0.01", "Ge -1.88 0.00 -0.01 0.00", "Ge 1.76 -0.04 2.82 0.04", "Ge 1.76 2.82 -0.05 0.04", "Ge 1.76 -2.82 0.04 0.04", "Ge 1.76 0.04 -2.83 0.04"]}, "spin_on_all_atoms_by_element": {"HSE06": {"C": 0.58, "Ge": 0.23, "Si": 0.18}, "DD-PBE0": {"C": 0.44, "Ge": 0.3, "Si": 0.26}, "r²SCAN": {"C": 0.55, "Ge": 0.25, "Si": 0.2}, "PBEsol": {"C": 0.2, "Ge": 0.42, "Si": 0.38}, "PBEsol on the mesh": {"C": 0.41, "Ge": 0.3, "Si": 0.28}}, "isotopes": {"¹³C": {"I": "1/2", "γ/2π_MHz/T": 10.708, "natural_abundance_percent": 1.07, "tests_on_radicals": {"with s-like spin": {"all_electron_a_in_HSE06_MHz": 288, "VASP's_error_percent": {"HSE06": 1, "r²SCAN": 9, "PBEsol": 5}}, "with pure p spin": {"all_electron_a_in_HSE06_MHz": 83.2, "VASP's_error_percent": {"HSE06": 5, "r²SCAN": 40, "PBEsol": 19}}, "VASP's_error_in_b_in_HSE06_percent": 3}}, "²⁹Si": {"I": "1/2", "γ/2π_MHz/T": -8.465, "natural_abundance_percent": 4.6832, "tests_on_radicals": {"with s-like spin": {"all_electron_a_in_HSE06_MHz": -416, "VASP's_error_percent": {"HSE06": 1, "r²SCAN": -5, "PBEsol": 2}}, "with pure p spin": {"all_electron_a_in_HSE06_MHz": -145, "VASP's_error_percent": {"HSE06": 3, "r²SCAN": -15, "PBEsol": 8}}, "VASP's_error_in_b_in_HSE06_percent": -1}}, "⁷³Ge": {"I": "9/2", "γ/2π_MHz/T": -1.49, "Q_barn": -0.19, "natural_abundance_percent": 7.73, "tests_on_radicals": {"with s-like spin": {"all_electron_a_in_HSE06_MHz": -209, "VASP's_error_percent": {"HSE06": 1, "r²SCAN": -2, "PBEsol": 1}}, "with pure p spin": {"all_electron_a_in_HSE06_MHz": -60.2, "VASP's_error_percent": {"HSE06": -3, "r²SCAN": -14, "PBEsol": 0}}, "VASP's_error_in_b_in_HSE06_percent": 1}}}, "about_the_shells": "No symmetry was imposed on the runs. The approximate point group has those of the crystal's operations that keep the nearby atoms within 0.07 Å (0.2 Å in a flexible network, if its bonds match), and the main spins and their couplings within 15%, in HSE06 or on a mesh if one was run. Spins and tensors are averaged over it, since the supercell and its k-point often have less symmetry than the defect. Where they split like nuclei by more than that, the group found is too low. A shell is the nuclei of one element that lie about as far from the defect's middle and whose principal values match within about 5% of the largest, by symmetry or by chance. Its values are their mean, and its place, neighbours and axis are those of one of them. Only the defect's own atoms, those with the most spin and the most strongly coupled are given, and none that lies nearly as close to the defect's image in the next cell. The values are for one frozen structure, whose spin can be gathered on fewer atoms than ESR finds. A real centre that hops or tunnels between like distortions shows their average, and one on another of the host's sites may differ.", "approximate_point_group": "C2v", "shells": [{"nucleus": "¹³C", "count": 1, "role": "the defect's own and the one with the most spin in HSE06", "caution": "Some of these results are doubtful; see the notes after them.", "place_Å": "0.00 0.00 0.00", "neighbours": "2 Si at 1.84 Å and 1 Ge at 1.88 Å", "spin_on_each_atom": {"HSE06": 0.585, "DD-PBE0": 0.438, "r²SCAN": 0.551, "PBEsol": 0.2, "PBEsol on the mesh": 0.412}, "spin_in_its_sphere_in_HSE06": {"s": 0.019, "p": 0.295}, "isotropic_a_MHz": {"HSE06": 65.5, "DD-PBE0": 41.2, "r²SCAN": 106, "PBEsol": 17.1, "PBEsol on the mesh": 37.3}, "core's_part_of_a_in_HSE06_MHz": -62.0, "axial_b_MHz": {"HSE06": 51.9, "DD-PBE0": 39.3, "r²SCAN": 50.5, "PBEsol": 17.3, "PBEsol on the mesh": 36.2}, "principal_values_in_HSE06_MHz": [169, 13.9, 13.4], "axis_of_b_in_HSE06": "0.00 0.71 -0.71", "notes_on_the_results": {"caution": ["Between the one k-point and the mesh, PBEsol differs by over a third in this shell's largest hyperfine coupling, so every method is rough there."]}}, {"nucleus": "²⁹Si", "count": 2, "caution": "Some of these results are doubtful; see the notes after them.", "place_Å": "-2.74 -1.53 1.53", "from_the_nearest_atom_with_the_most_spin_Å": 3.49, "neighbours": "4 Ge at 2.33 to 2.41 Å", "spin_on_each_atom": {"HSE06": 0.033, "DD-PBE0": 0.027, "r²SCAN": 0.033, "PBEsol": 0.013, "PBEsol on the mesh": 0.031}, "spin_in_its_sphere_in_HSE06": {"s": 0.004, "p": 0.014}, "isotropic_a_MHz": {"HSE06": -31.2, "DD-PBE0": -30.9, "r²SCAN": -37.1, "PBEsol": -22.8, "PBEsol on the mesh": -30.5}, "axial_b_MHz": {"HSE06": -4.69, "DD-PBE0": -3.52, "r²SCAN": -4.35, "PBEsol": -1.34, "PBEsol on the mesh": -4.2}, "principal_values_in_HSE06_MHz": [-40.5, -26.7, -26.3], "axis_of_b_in_HSE06": "0.72 0.49 -0.49", "notes_on_the_results": {"caution": ["Between the one k-point and the mesh, PBEsol differs by over a third in this shell's largest hyperfine coupling, so every method is rough there."]}}, {"nucleus": "²⁹Si", "count": 2, "caution": "Some of these results are doubtful; see the notes after them.", "place_Å": "0.52 -1.24 -1.25", "from_the_nearest_atom_with_the_most_spin_Å": 1.84, "neighbours": "1 C at 1.84 Å and 3 Ge at 2.38 to 2.52 Å", "spin_on_each_atom": {"HSE06": 0.009, "DD-PBE0": 0.016, "r²SCAN": 0.004, "PBEsol": 0.016, "PBEsol on the mesh": 0.021}, "spin_in_its_sphere_in_HSE06": {"s": -0.004, "p": -0.012, "d": 0.012}, "isotropic_a_MHz": {"HSE06": 33.7, "DD-PBE0": 22.6, "r²SCAN": 29.8, "PBEsol": 8.52, "PBEsol on the mesh": 15.8}, "axial_b_MHz": {"HSE06": -0.66, "DD-PBE0": -0.01, "r²SCAN": -0.79, "PBEsol": 0.4, "PBEsol on the mesh": 0.2}, "principal_values_in_HSE06_MHz": [34.9, 33.9, 32.4], "axis_of_b_in_HSE06": "0.91 0.29 0.29", "notes_on_the_results": {"caution": ["Between the one k-point and the mesh, PBEsol differs by over a third in this shell's largest hyperfine coupling, so every method is rough there."]}}, {"nucleus": "⁷³Ge", "count": 4, "caution": "Some of these results are doubtful; see the notes after them.", "place_Å": "1.76 0.04 -2.83", "from_the_nearest_atom_with_the_most_spin_Å": 3.33, "neighbours": "4 Si at 2.38 to 2.40 Å", "spin_on_each_atom": {"HSE06": 0.037, "DD-PBE0": 0.035, "r²SCAN": 0.037, "PBEsol": 0.023, "PBEsol on the mesh": 0.034}, "spin_in_its_sphere_in_HSE06": {"s": 0.004, "p": 0.021, "d": 0.001}, "isotropic_a_MHz": {"HSE06": -12.0, "DD-PBE0": -8.87, "r²SCAN": -11.8, "PBEsol": -4.77, "PBEsol on the mesh": -9.25}, "axial_b_MHz": {"HSE06": -2.38, "DD-PBE0": -2.29, "r²SCAN": -2.39, "PBEsol": -1.52, "PBEsol on the mesh": -2.05}, "principal_values_in_HSE06_MHz": [-16.7, -9.73, -9.47], "axis_of_b_in_HSE06": "-0.57 -0.56 0.60", "notes_on_the_results": {"caution": ["Between the one k-point and the mesh, PBEsol differs by over a third in this shell's largest hyperfine coupling, so every method is rough there."]}}, {"nucleus": "⁷³Ge", "count": 1, "caution": "Some of these results are doubtful; see the notes after them.", "place_Å": "-1.88 0.00 -0.01", "from_the_nearest_atom_with_the_most_spin_Å": 1.88, "neighbours": "1 C at 1.88 Å and 2 Si at 2.33 Å", "spin_on_each_atom": {"HSE06": -0.002, "DD-PBE0": 0.002, "r²SCAN": -0.003, "PBEsol": 0.004, "PBEsol on the mesh": 0.005}, "spin_in_its_sphere_in_HSE06": {"s": -0.004, "p": -0.014, "d": 0.014}, "isotropic_a_MHz": {"HSE06": 14.1, "DD-PBE0": 8.48, "r²SCAN": 9.24, "PBEsol": 3.28, "PBEsol on the mesh": 7.05}, "axial_b_MHz": {"HSE06": 0.38, "DD-PBE0": 0.21, "r²SCAN": 0.42, "PBEsol": 0.1, "PBEsol on the mesh": 0.31}, "principal_values_in_HSE06_MHz": [14.9, 13.9, 13.6], "axis_of_b_in_HSE06": "1.00 0.00 0.00", "notes_on_the_results": {"caution": ["Between the one k-point and the mesh, PBEsol differs by over a third in this shell's largest hyperfine coupling, so every method is rough there."]}}, {"nucleus": "²⁹Si", "count": 4, "caution": "Some of these results are doubtful; see the notes after them.", "place_Å": "3.09 -1.39 -4.19", "from_the_nearest_atom_with_the_most_spin_Å": 5.39, "neighbours": "4 Ge at 2.38 to 2.40 Å", "spin_on_each_atom": {"HSE06": 0.013, "DD-PBE0": 0.013, "r²SCAN": 0.014, "PBEsol": 0.009, "PBEsol on the mesh": 0.014}, "spin_in_its_sphere_in_HSE06": {"s": 0.001, "p": 0.005}, "isotropic_a_MHz": {"HSE06": -8.67, "DD-PBE0": -7.14, "r²SCAN": -9.69, "PBEsol": -4.49, "PBEsol on the mesh": -8.4}, "axial_b_MHz": {"HSE06": -1.68, "DD-PBE0": -1.6, "r²SCAN": -1.69, "PBEsol": -1.19, "PBEsol on the mesh": -1.8}, "principal_values_in_HSE06_MHz": [-12.0, -7.2, -6.76], "axis_of_b_in_HSE06": "-0.57 0.45 0.69", "notes_on_the_results": {"caution": ["Between the one k-point and the mesh, PBEsol differs by over a third in this shell's largest hyperfine coupling, so every method is rough there."]}}, {"nucleus": "²⁹Si", "count": 4, "place_Å": "5.82 -6.94 -1.39", "from_the_nearest_atom_with_the_most_spin_Å": 9.17, "neighbours": "4 Ge at 2.39 to 2.40 Å", "spin_on_each_atom": {"HSE06": 0.003, "DD-PBE0": 0.004, "r²SCAN": 0.004, "PBEsol": 0.004, "PBEsol on the mesh": 0.005}, "spin_in_its_sphere_in_HSE06": {"p": 0.001}, "isotropic_a_MHz": {"HSE06": -4.35, "DD-PBE0": -3.97, "r²SCAN": -4.81, "PBEsol": -2.75, "PBEsol on the mesh": -2.36}, "axial_b_MHz": {"HSE06": -0.35, "DD-PBE0": -0.39, "r²SCAN": -0.39, "PBEsol": -0.45, "PBEsol on the mesh": -0.54}, "principal_values_in_HSE06_MHz": [-5.06, -4.09, -3.9], "axis_of_b_in_HSE06": "-0.50 0.65 0.57"}, {"nucleus": "²⁹Si", "count": 4, "place_Å": "-5.34 -1.41 4.21", "from_the_nearest_atom_with_the_most_spin_Å": 6.94, "neighbours": "4 Ge at 2.38 to 2.40 Å", "spin_on_each_atom": {"HSE06": 0.003, "DD-PBE0": 0.002, "r²SCAN": 0.002, "PBEsol": 0.002, "PBEsol on the mesh": 0.003}, "isotropic_a_MHz": {"HSE06": -3.87, "DD-PBE0": -3.88, "r²SCAN": -4.5, "PBEsol": -2.53, "PBEsol on the mesh": -1.78}, "axial_b_MHz": {"HSE06": -0.17, "DD-PBE0": -0.05, "r²SCAN": -0.14, "PBEsol": 0.06, "PBEsol on the mesh": -0.26}, "principal_values_in_HSE06_MHz": [-4.22, -3.77, -3.62], "axis_of_b_in_HSE06": "0.48 0.77 -0.42"}], "agreement_between_methods": {"about": "Each is against HSE06. The overlap is 1 − Σ|s − s′|/Σ(|s| + |s′|) over all atoms, and is 1 where their spins are the same. The counts and the mean are over the shells above that have a principal value of 5 MHz or more in HSE06, and the mean is of the changes' sizes, in the principal value whose axis lies nearest to that of HSE06's largest.", "DD-PBE0": {"overlap_of_the_atoms'_spins": 0.83, "shells_with_the_same_sign_of_a": "7 of 7", "same_strongest_shell": true, "mean_change_in_the_largest_principal_value_percent": 22}, "r²SCAN": {"overlap_of_the_atoms'_spins": 0.95, "shells_with_the_same_sign_of_a": "7 of 7", "same_strongest_shell": true, "mean_change_in_the_largest_principal_value_percent": 14}, "PBEsol": {"overlap_of_the_atoms'_spins": 0.5, "shells_with_the_same_sign_of_a": "7 of 7", "same_strongest_shell": true, "mean_change_in_the_largest_principal_value_percent": 55}}, "host_crystal": {"space_group": "F-43m", "primitive_cell_Å": ["2.7734 -2.7734 0.0000", "-2.7734 0.0000 -2.7734", "2.7734 2.7734 0.0000"], "supercell_matrix": [[3, 6, 3], [3, 0, 3], [3, 0, -3]], "nearest_image_Å": 16.6}, "run_times": ["a rough start in PBEsol or PBEsol+U, an HSE06 relaxation, and the couplings in HSE06 and then in the three other methods, and in PBEsol on a mesh, in VASP (217 atoms): 9,377 s on 32 vCPUs (AMD EPYC)."]}